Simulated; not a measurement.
{"material": "amorphous Ti₀.₇Ta₀.₃O₁.₅₆N₀.₃₉ on 4H-SiC", "family": "amorphous insulators on GaN and silicon carbide", "design": {"channel": "4H-SiC", "host": "Ti", "guest": "Ta", "share": 0.3, "nitrogen": 0.2}, "what": "one periodic stack of amorphous Ti₀.₇Ta₀.₃O₁.₅₆N₀.₃₉ and 4H-SiC(0001), with two interfaces", "formula": "Ta10Ti23C120H24N14O62Si120", "method": "Quenched from the melt with the learned potential PET-MAD, and partly relaxed in r²SCAN with the channel's inner planes held. The barriers use this stack's line-up, HSE06 edges for the channel, and dielectric-dependent PBE0 edges for the vibrating glass. The channel is two mirrored halves, whose backs are capped with hydrogen and face each other across a gap.", "check_against_measurements": {"summary": "Barriers for holes were compared with 18 photoemission values from three groups, mostly of simple oxides on GaN. A change of insulator within one group's values was 0.63 eV off, against 1.03 eV for predicting no change, but among the metal oxides alone it was hardly better than predicting no change. Barriers for electrons failed the same check (1.6 eV off, no better than no change), and oxynitrides, the interface's own dipole and the other properties are unchecked.", "properties": {"barrier for holes": {"bar": "missed, with an error in a change of 0.63 eV, where 0.5 was allowed and predicting no change gives 1.03", "least_change_taken_as_resolved": "0.65 eV"}}, "failed": {"barrier for electrons": "an error in a change of 1.63 eV, against a bar of 0.50 and 1.60 for predicting no change"}}, "known_limit": "Against 12 measured cases on GaN and SiC, ten of this method's conduction edges were within about 0.8 eV, as often high as low. MgO's was about 3 eV too low, and that of an oxide of Al and Ti 1.5 eV too high. So a change in the barrier for electrons between insulators was no better than predicting none.", "caveats": ["By our own rule, a cell is partly crystallised if its cations' strongest Bragg peak is over half a perfect crystal's. Glassy ones have 0.15 to 0.4 of it, and some lie between.", "The hybrid's gaps of these glasses can miss those of real films by about 2 eV either way. Silica's is 9.9 eV against a measured 8.9 (Afanas'ev and Stesmans, 2000), and MgO's barriers on GaN are 2.3 eV for holes and 0.1 for electrons, against a measured 1.2 and 2.8 (Supardan and colleagues, 2019)."], "quench_ps": 13.8, "partly_crystallised": false, "strongest_bragg_peak_of_the_cations": 0.378, "barriers_ev": {"electrons": -0.545, "holes": 1.166}, "r2scan_gap_at_one_k_point_ev": 1.594, "largest_force_left_ev_angstrom": 0.135, "structure_from_learned_potential": {"lattice_angstrom": [[9.228, 5.328, 0.0], [-9.228, 5.328, 0.0], [0.0, 0.0, 43.719]], "sites_fractional": [["Si", 0.9961, 0.4984, 0.6277], ["Si", 0.1615, 0.8281, 0.6288], ["Si", 0.9946, 0.9955, 0.6259], ["Si", 0.1634, 0.3353, 0.6278], ["Si", 0.3319, 0.6678, 0.6283], ["Si", 0.3307, 0.1655, 0.6263], ["Si", 0.4939, 0.4967, 0.6271], ["Si", 0.6623, 0.8355, 0.6269], ["Si", 0.4963, 0.9984, 0.6261], ["Si", 0.6618, 0.3338, 0.626], ["Si", 0.8324, 0.6656, 0.6271], ["Si", 0.8337, 0.1658, 0.6266], ["C", 0.1644, 0.6647, 0.6134], ["C", 0.3284, 0.9968, 0.6132], ["C", 0.1632, 0.1667, 0.6135], ["C", 0.33, 0.5008, 0.6127], ["C", 0.4961, 0.8322, 0.6121], ["C", 0.4959, 0.3321, 0.6113], ["C", 0.664, 0.6666, 0.6141], ["C", 0.8297, 0.9988, 0.6116], ["C", 0.6649, 0.1661, 0.6133], ["C", 0.8309, 0.499, 0.6122], ["C", 0.9988, 0.8311, 0.6121], ["C", 0.9975, 0.3334, 0.6125], ["Si", 0.1663, 0.6663, 0.5699], ["Si", 0.332, 0.9989, 0.5696], ["Si", 0.1662, 0.1672, 0.5697], ["Si", 0.3325, 0.5002, 0.5696], ["Si", 0.499, 0.8327, 0.5692], ["Si", 0.4993, 0.3334, 0.5689], ["Si", 0.6663, 0.6667, 0.5699], ["Si", 0.8326, 0.9997, 0.569], ["Si", 0.6665, 0.1666, 0.5695], ["Si", 0.8333, 0.5001, 0.5693], ["Si", 0.0, 0.8326, 0.5693], ["Si", 0.9998, 0.3336, 0.5694], ["C", 0.1667, 0.5, 0.555], ["C", 0.3333, 0.8333, 0.555], ["C", 0.1667, 1.0, 0.555], ["C", 0.3333, 0.3333, 0.555], ["C", 0.5, 0.6667, 0.555], ["C", 0.5, 0.1667, 0.555], ["C", 0.6667, 0.5, 0.555], ["C", 0.8333, 0.8333, 0.555], ["C", 0.6667, 1.0, 0.555], ["C", 0.8333, 0.3333, 0.555], ["C", 0.0, 0.6667, 0.555], ["C", 0.0, 0.1667, 0.555], ["Si", 0.1667, 0.5, 0.5116], ["Si", 0.3333, 0.8333, 0.5116], ["Si", 0.1667, 1.0, 0.5116], ["Si", 0.3333, 0.3333, 0.5116], ["Si", 0.5, 0.6667, 0.5116], ["Si", 0.5, 0.1667, 0.5116], ["Si", 0.6667, 0.5, 0.5116], ["Si", 0.8333, 0.8333, 0.5116], ["Si", 0.6667, 1.0, 0.5116], ["Si", 0.8333, 0.3333, 0.5116], ["Si", 0.0, 0.6667, 0.5116], ["Si", 0.0, 0.1667, 0.5116], ["C", 0.1667, 0.6667, 0.4972], ["C", 0.3333, 0.0, 0.4972], ["C", 0.1667, 0.1667, 0.4972], ["C", 0.3333, 0.5, 0.4972], ["C", 0.5, 0.8333, 0.4972], ["C", 0.5, 0.3333, 0.4972], ["C", 0.6667, 0.6667, 0.4972], ["C", 0.8333, 0.0, 0.4972], ["C", 0.6667, 0.1667, 0.4972], ["C", 0.8333, 0.5, 0.4972], ["C", 0.0, 0.8333, 0.4972], ["C", 0.0, 0.3333, 0.4972], ["Si", 0.1667, 0.6667, 0.454], ["Si", 0.3333, 0.0, 0.454], ["Si", 0.1667, 0.1667, 0.454], ["Si", 0.3333, 0.5, 0.454], ["Si", 0.5, 0.8333, 0.454], ["Si", 0.5, 0.3333, 0.454], ["Si", 0.6667, 0.6667, 0.454], ["Si", 0.8333, 0.0, 0.454], ["Si", 0.6667, 0.1667, 0.454], ["Si", 0.8333, 0.5, 0.454], ["Si", 0.0, 0.8333, 0.454], ["Si", 0.0, 0.3333, 0.454], ["C", 1.0, 0.5, 0.4398], ["C", 0.1667, 0.8333, 0.4398], ["C", 0.0, 0.0, 0.4398], ["C", 0.1667, 0.3333, 0.4398], ["C", 0.3333, 0.6667, 0.4398], ["C", 0.3333, 0.1667, 0.4398], ["C", 0.5, 0.5, 0.4398], ["C", 0.6667, 0.8333, 0.4398], ["C", 0.5, 1.0, 0.4398], ["C", 0.6667, 0.3333, 0.4398], ["C", 0.8333, 0.6667, 0.4398], ["C", 0.8333, 0.1667, 0.4398], ["Si", 1.0, 0.5, 0.3965], ["Si", 0.1667, 0.8333, 0.3965], ["Si", 0.0, 0.0, 0.3965], ["Si", 0.1667, 0.3333, 0.3965], ["Si", 0.3333, 0.6667, 0.3965], ["Si", 0.3333, 0.1667, 0.3965], ["Si", 0.5, 0.5, 0.3965], ["Si", 0.6667, 0.8333, 0.3965], ["Si", 0.5, 1.0, 0.3965], ["Si", 0.6667, 0.3333, 0.3965], ["Si", 0.8333, 0.6667, 0.3965], ["Si", 0.8333, 0.1667, 0.3965], ["C", 0.1667, 0.6667, 0.382], ["C", 0.3333, 0.0, 0.382], ["C", 0.1667, 0.1667, 0.382], ["C", 0.3333, 0.5, 0.382], ["C", 0.5, 0.8333, 0.382], ["C", 0.5, 0.3333, 0.382], ["C", 0.6667, 0.6667, 0.382], ["C", 0.8333, 0.0, 0.382], ["C", 0.6667, 0.1667, 0.382], ["C", 0.8333, 0.5, 0.382], ["C", 0.0, 0.8333, 0.382], ["C", 0.0, 0.3333, 0.382], ["H", 0.1667, 0.6667, 0.3576], ["H", 0.3333, 0.0, 0.3576], ["H", 0.1667, 0.1667, 0.3576], ["H", 0.3333, 0.5, 0.3576], ["H", 0.5, 0.8333, 0.3576], ["H", 0.5, 0.3333, 0.3576], ["H", 0.6667, 0.6667, 0.3576], ["H", 0.8333, 0.0, 0.3576], ["H", 0.6667, 0.1667, 0.3576], ["H", 0.8333, 0.5, 0.3576], ["H", 0.0, 0.8333, 0.3576], ["H", 0.0, 0.3333, 0.3576], ["Si", 0.0051, 0.5038, 0.9997], ["Si", 0.1674, 0.838, 0.9998], ["Si", 0.0045, 0.0022, 0.9988], ["Si", 0.1697, 0.3377, 0.0002], ["Si", 0.3366, 0.6705, 0.9987], ["Si", 0.3354, 0.1719, 0.9995], ["Si", 0.5004, 0.5029, 0.0], ["Si", 0.6641, 0.8333, 0.999], ["Si", 0.5012, 0.0039, 0.0001], ["Si", 0.6689, 0.336, 0.0009], ["Si", 0.8338, 0.6678, 0.999], ["Si", 0.8331, 0.1684, 0.9992], ["C", 0.1706, 0.6717, 0.0137], ["C", 0.3345, 0.0044, 0.0139], ["C", 0.1684, 0.1701, 0.0142], ["C", 0.3352, 0.5042, 0.0147], ["C", 0.5003, 0.8362, 0.014], ["C", 0.5016, 0.3369, 0.0142], ["C", 0.6677, 0.6685, 0.0137], ["C", 0.8344, 0.0005, 0.0124], ["C", 0.6681, 0.1688, 0.0151], ["C", 0.8367, 0.5031, 0.0137], ["C", 0.9993, 0.834, 0.0141], ["C", 0.001, 0.3344, 0.0139], ["Si", 0.1677, 0.6677, 0.0572], ["Si", 0.3335, 0.0009, 0.0573], ["Si", 0.1669, 0.1672, 0.0574], ["Si", 0.3336, 0.5009, 0.0576], ["Si", 0.4999, 0.8336, 0.0573], ["Si", 0.4999, 0.3338, 0.0575], ["Si", 0.6669, 0.6671, 0.0572], ["Si", 0.8335, 1.0, 0.0567], ["Si", 0.6669, 0.1669, 0.0577], ["Si", 0.8342, 0.5007, 0.0573], ["Si", 0.9996, 0.8332, 0.0573], ["Si", 0.0, 0.3333, 0.0573], ["C", 0.1667, 0.5, 0.0719], ["C", 0.3333, 0.8333, 0.0719], ["C", 0.1667, 1.0, 0.0719], ["C", 0.3333, 0.3333, 0.0719], ["C", 0.5, 0.6667, 0.0719], ["C", 0.5, 0.1667, 0.0719], ["C", 0.6667, 0.5, 0.0719], ["C", 0.8333, 0.8333, 0.0719], ["C", 0.6667, 1.0, 0.0719], ["C", 0.8333, 0.3333, 0.0719], ["C", 0.0, 0.6667, 0.0719], ["C", 0.0, 0.1667, 0.0719], ["Si", 0.1667, 0.5, 0.1152], ["Si", 0.3333, 0.8333, 0.1152], ["Si", 0.1667, 1.0, 0.1152], ["Si", 0.3333, 0.3333, 0.1152], ["Si", 0.5, 0.6667, 0.1152], ["Si", 0.5, 0.1667, 0.1152], ["Si", 0.6667, 0.5, 0.1152], ["Si", 0.8333, 0.8333, 0.1152], ["Si", 0.6667, 1.0, 0.1152], ["Si", 0.8333, 0.3333, 0.1152], ["Si", 0.0, 0.6667, 0.1152], ["Si", 0.0, 0.1667, 0.1152], ["C", 0.1667, 0.6667, 0.1296], ["C", 0.3333, 0.0, 0.1296], ["C", 0.1667, 0.1667, 0.1296], ["C", 0.3333, 0.5, 0.1296], ["C", 0.5, 0.8333, 0.1296], ["C", 0.5, 0.3333, 0.1296], ["C", 0.6667, 0.6667, 0.1296], ["C", 0.8333, 0.0, 0.1296], ["C", 0.6667, 0.1667, 0.1296], ["C", 0.8333, 0.5, 0.1296], ["C", 0.0, 0.8333, 0.1296], ["C", 0.0, 0.3333, 0.1296], ["Si", 0.1667, 0.6667, 0.1728], ["Si", 0.3333, 0.0, 0.1728], ["Si", 0.1667, 0.1667, 0.1728], ["Si", 0.3333, 0.5, 0.1728], ["Si", 0.5, 0.8333, 0.1728], ["Si", 0.5, 0.3333, 0.1728], ["Si", 0.6667, 0.6667, 0.1728], ["Si", 0.8333, 0.0, 0.1728], ["Si", 0.6667, 0.1667, 0.1728], ["Si", 0.8333, 0.5, 0.1728], ["Si", 0.0, 0.8333, 0.1728], ["Si", 0.0, 0.3333, 0.1728], ["C", 1.0, 0.5, 0.187], ["C", 0.1667, 0.8333, 0.187], ["C", 0.0, 0.0, 0.187], ["C", 0.1667, 0.3333, 0.187], ["C", 0.3333, 0.6667, 0.187], ["C", 0.3333, 0.1667, 0.187], ["C", 0.5, 0.5, 0.187], ["C", 0.6667, 0.8333, 0.187], ["C", 0.5, 1.0, 0.187], ["C", 0.6667, 0.3333, 0.187], ["C", 0.8333, 0.6667, 0.187], ["C", 0.8333, 0.1667, 0.187], ["Si", 1.0, 0.5, 0.2304], ["Si", 0.1667, 0.8333, 0.2304], ["Si", 0.0, 0.0, 0.2304], ["Si", 0.1667, 0.3333, 0.2304], ["Si", 0.3333, 0.6667, 0.2304], ["Si", 0.3333, 0.1667, 0.2304], ["Si", 0.5, 0.5, 0.2304], ["Si", 0.6667, 0.8333, 0.2304], ["Si", 0.5, 1.0, 0.2304], ["Si", 0.6667, 0.3333, 0.2304], ["Si", 0.8333, 0.6667, 0.2304], ["Si", 0.8333, 0.1667, 0.2304], ["C", 0.1667, 0.6667, 0.2448], ["C", 0.3333, 0.0, 0.2448], ["C", 0.1667, 0.1667, 0.2448], ["C", 0.3333, 0.5, 0.2448], ["C", 0.5, 0.8333, 0.2448], ["C", 0.5, 0.3333, 0.2448], ["C", 0.6667, 0.6667, 0.2448], ["C", 0.8333, 0.0, 0.2448], ["C", 0.6667, 0.1667, 0.2448], ["C", 0.8333, 0.5, 0.2448], ["C", 0.0, 0.8333, 0.2448], ["C", 0.0, 0.3333, 0.2448], ["H", 0.1667, 0.6667, 0.2693], ["H", 0.3333, 0.0, 0.2693], ["H", 0.1667, 0.1667, 0.2693], ["H", 0.3333, 0.5, 0.2693], ["H", 0.5, 0.8333, 0.2693], ["H", 0.5, 0.3333, 0.2693], ["H", 0.6667, 0.6667, 0.2693], ["H", 0.8333, 0.0, 0.2693], ["H", 0.6667, 0.1667, 0.2693], ["H", 0.8333, 0.5, 0.2693], ["H", 0.0, 0.8333, 0.2693], ["H", 0.0, 0.3333, 0.2693], ["O", 0.3365, 0.3523, 0.7163], ["Ti", 0.6623, 0.1757, 0.9441], ["O", 0.8133, 0.3248, 0.7127], ["O", 0.6674, 0.3297, 0.9635], ["O", 0.2479, 0.8838, 0.8497], ["O", 0.1418, 0.0209, 0.7141], ["Ti", 0.5122, 0.6968, 0.9322], ["O", 0.3268, 0.4213, 0.8384], ["O", 0.3419, 0.5066, 0.9162], ["N", 0.8543, 0.0482, 0.8724], ["Ta", 0.3083, 0.8069, 0.8857], ["O", 0.8436, 0.6613, 0.6646], ["N", 0.6519, 0.3458, 0.6651], ["Ti", 0.6531, 0.8794, 0.8643], ["O", 0.5027, 0.3595, 0.9065], ["O", 0.1847, 0.3543, 0.9626], ["O", 0.6618, 0.6934, 0.91], ["O", 0.0941, 0.9441, 0.8131], ["O", 0.4838, 0.2572, 0.7308], ["Ti", 0.481, 0.3188, 0.6861], ["Ti", 0.3358, 0.5035, 0.6909], ["O", 0.8114, 0.1921, 0.7644], ["Ti", 0.144, 0.9693, 0.9346], ["Ti", 0.8436, 0.9981, 0.6893], ["Ta", 0.0889, 0.75, 0.8204], ["N", 0.9871, 0.493, 0.6676], ["O", 0.909, 0.6598, 0.7935], ["Ti", 0.2637, 0.1501, 0.7408], ["O", 0.9315, 0.7576, 0.8488], ["O", 0.9542, 0.1578, 0.717], ["O", 0.5227, 0.8325, 0.7694], ["O", 0.6591, 0.4818, 0.8488], ["N", 0.974, 0.9724, 0.6644], ["Ti", 0.8215, 0.6704, 0.9201], ["N", 0.9793, 0.6618, 0.7195], ["O", 0.4941, 0.8251, 0.901], ["O", 0.2336, 0.7782, 0.7899], ["O", 0.3431, 0.6657, 0.9608], ["Ta", 0.0052, 0.8443, 0.6939], ["O", 0.9283, 0.1101, 0.8122], ["O", 0.1606, 0.6334, 0.9023], ["N", 0.4674, 0.4767, 0.6659], ["O", 0.3346, 0.1848, 0.9617], ["Ti", 0.2655, 0.0794, 0.8402], ["Ta", 0.6527, 0.7988, 0.7472], ["O", 0.4435, 0.4456, 0.7767], ["Ti", 0.1508, 0.4853, 0.9366], ["O", 0.6385, 0.0105, 0.8413], ["Ti", 0.831, 0.165, 0.842], ["Ti", 0.9428, 0.129, 0.768], ["O", 0.8345, 0.8364, 0.7131], ["O", 0.8259, 0.6594, 0.9614], ["O", 0.1879, 0.4572, 0.7955], ["O", 0.2775, 0.006, 0.7588], ["Ti", 0.2889, 0.341, 0.7993], ["O", 0.4924, 0.5001, 0.9623], ["Ti", 0.8096, 0.4826, 0.6886], ["Ta", 0.3585, 0.343, 0.9321], ["N", 0.0594, 0.5845, 0.8435], ["Ti", 0.7591, 0.6452, 0.8286], ["N", 0.0445, 0.3316, 0.8553], ["Ta", 0.3862, 0.9106, 0.7622], ["Ta", 0.4859, 0.8602, 0.6939], ["O", 0.6917, 0.6495, 0.7637], ["Ti", 0.0456, 0.2006, 0.8864], ["Ti", 0.1361, 0.6551, 0.6955], ["O", 0.3443, 0.1709, 0.6638], ["O", 0.8434, 0.5247, 0.9], ["O", 0.3281, 0.1968, 0.8076], ["O", 0.8514, 0.163, 0.6642], ["O", 0.6437, 0.2009, 0.905], ["O", 0.1437, 0.4819, 0.7128], ["O", 0.6386, 0.814, 0.9618], ["N", 0.3423, 0.6795, 0.6688], ["N", 0.1441, 0.8095, 0.6684], ["Ti", 0.9846, 0.3267, 0.6955], ["O", 0.5095, 0.0174, 0.9627], ["O", 0.7887, 0.3145, 0.8567], ["O", 0.5175, 0.0341, 0.7248], ["O", 0.7334, 0.4052, 0.7653], ["O", 0.841, 0.9419, 0.7651], ["O", 0.8179, 0.1684, 0.9619], ["O", 0.2866, 0.942, 0.9084], ["O", 0.186, 0.1874, 0.9144], ["Ti", 0.8306, 0.5916, 0.7536], ["N", 0.1197, 0.1005, 0.8591], ["O", 0.0286, 0.5089, 0.9628], ["O", 0.3162, 0.7877, 0.7223], ["O", 0.1583, 0.3512, 0.6654], ["O", 0.4522, 0.176, 0.8587], ["N", 0.496, 0.6416, 0.7215], ["O", 0.3543, 0.7021, 0.8513], ["O", 0.534, 0.092, 0.7806], ["O", 0.027, 0.0036, 0.962], ["O", 0.1502, 0.2028, 0.7657], ["Ta", 0.6563, 0.2115, 0.7487], ["O", 0.9869, 0.8372, 0.9127], ["Ti", 0.9554, 0.9613, 0.8383], ["Ti", 0.5171, 0.4859, 0.7386], ["Ti", 0.6034, 0.3139, 0.8761], ["N", 0.7189, 0.7951, 0.8368], ["O", 0.6844, 0.5091, 0.7159], ["O", 0.1671, 0.8552, 0.9627], ["O", 0.4926, 0.9888, 0.664], ["Ta", 0.9594, 0.4521, 0.88], ["Ta", 0.212, 0.512, 0.836], ["N", 0.0111, 0.3482, 0.9113], ["O", 0.6553, 0.8585, 0.6643], ["O", 0.6714, 0.939, 0.716]]}, "structure_after_r2scan": {"lattice_angstrom": [[9.228, 5.328, 0.0], [-9.228, 5.328, 0.0], [0.0, 0.0, 43.719]], "sites_fractional": [["Si", 0.9974, 0.4973, 0.6277], ["Si", 0.1628, 0.8271, 0.6287], ["Si", 0.9957, 0.9943, 0.6258], ["Si", 0.164, 0.3339, 0.6278], ["Si", 0.3338, 0.667, 0.6285], ["Si", 0.3311, 0.1634, 0.6261], ["Si", 0.4941, 0.4948, 0.6272], ["Si", 0.6631, 0.8349, 0.6266], ["Si", 0.4973, 0.998, 0.6256], ["Si", 0.6628, 0.3327, 0.6261], ["Si", 0.8333, 0.6646, 0.6273], ["Si", 0.8346, 0.1645, 0.6262], ["C", 0.1657, 0.6637, 0.6135], ["C", 0.3294, 0.9958, 0.613], ["C", 0.1642, 0.1657, 0.6136], ["C", 0.3307, 0.4997, 0.6129], ["C", 0.4971, 0.8318, 0.612], ["C", 0.4965, 0.3307, 0.6114], ["C", 0.6646, 0.6656, 0.6144], ["C", 0.8309, 0.9977, 0.6116], ["C", 0.666, 0.1654, 0.6133], ["C", 0.8318, 0.4983, 0.6123], ["C", 0.9993, 0.8298, 0.6122], ["C", 0.9983, 0.3322, 0.6125], ["Si", 0.1666, 0.666, 0.5699], ["Si", 0.332, 0.9986, 0.5694], ["Si", 0.1663, 0.1669, 0.5696], ["Si", 0.3326, 0.5001, 0.5696], ["Si", 0.499, 0.8325, 0.5691], ["Si", 0.4993, 0.3331, 0.5689], ["Si", 0.6663, 0.6665, 0.57], ["Si", 0.8328, 0.9994, 0.5689], ["Si", 0.6668, 0.1665, 0.5694], ["Si", 0.8334, 0.4999, 0.5693], ["Si", 0.0001, 0.8323, 0.5693], ["Si", 0.9999, 0.3335, 0.5693], ["C", 0.1667, 0.5, 0.555], ["C", 0.3333, 0.8333, 0.555], ["C", 0.1667, 1.0, 0.555], ["C", 0.3333, 0.3333, 0.555], ["C", 0.5, 0.6667, 0.555], ["C", 0.5, 0.1667, 0.555], ["C", 0.6667, 0.5, 0.555], ["C", 0.8333, 0.8333, 0.555], ["C", 0.6667, 1.0, 0.555], ["C", 0.8333, 0.3333, 0.555], ["C", 0.0, 0.6667, 0.555], ["C", 0.0, 0.1667, 0.555], ["Si", 0.1667, 0.5, 0.5116], ["Si", 0.3333, 0.8333, 0.5116], ["Si", 0.1667, 1.0, 0.5116], ["Si", 0.3333, 0.3333, 0.5116], ["Si", 0.5, 0.6667, 0.5116], ["Si", 0.5, 0.1667, 0.5116], ["Si", 0.6667, 0.5, 0.5116], ["Si", 0.8333, 0.8333, 0.5116], ["Si", 0.6667, 1.0, 0.5116], ["Si", 0.8333, 0.3333, 0.5116], ["Si", 0.0, 0.6667, 0.5116], ["Si", 0.0, 0.1667, 0.5116], ["C", 0.1667, 0.6667, 0.4972], ["C", 0.3333, 0.0, 0.4972], ["C", 0.1667, 0.1667, 0.4972], ["C", 0.3333, 0.5, 0.4972], ["C", 0.5, 0.8333, 0.4972], ["C", 0.5, 0.3333, 0.4972], ["C", 0.6667, 0.6667, 0.4972], ["C", 0.8333, 0.0, 0.4972], ["C", 0.6667, 0.1667, 0.4972], ["C", 0.8333, 0.5, 0.4972], ["C", 0.0, 0.8333, 0.4972], ["C", 0.0, 0.3333, 0.4972], ["Si", 0.1667, 0.6667, 0.454], ["Si", 0.3333, 0.0, 0.454], ["Si", 0.1667, 0.1667, 0.454], ["Si", 0.3333, 0.5, 0.454], ["Si", 0.5, 0.8333, 0.454], ["Si", 0.5, 0.3333, 0.454], ["Si", 0.6667, 0.6667, 0.454], ["Si", 0.8333, 0.0, 0.454], ["Si", 0.6667, 0.1667, 0.454], ["Si", 0.8333, 0.5, 0.454], ["Si", 0.0, 0.8333, 0.454], ["Si", 0.0, 0.3333, 0.454], ["C", 1.0, 0.5, 0.4398], ["C", 0.1667, 0.8333, 0.4398], ["C", 0.0, 0.0, 0.4398], ["C", 0.1667, 0.3333, 0.4398], ["C", 0.3333, 0.6667, 0.4398], ["C", 0.3333, 0.1667, 0.4398], ["C", 0.5, 0.5, 0.4398], ["C", 0.6667, 0.8333, 0.4398], ["C", 0.5, 1.0, 0.4398], ["C", 0.6667, 0.3333, 0.4398], ["C", 0.8333, 0.6667, 0.4398], ["C", 0.8333, 0.1667, 0.4398], ["Si", 1.0, 0.5, 0.3965], ["Si", 0.1667, 0.8333, 0.3965], ["Si", 0.0, 0.0, 0.3965], ["Si", 0.1667, 0.3333, 0.3965], ["Si", 0.3333, 0.6667, 0.3965], ["Si", 0.3333, 0.1667, 0.3965], ["Si", 0.5, 0.5, 0.3965], ["Si", 0.6667, 0.8333, 0.3965], ["Si", 0.5, 1.0, 0.3965], ["Si", 0.6667, 0.3333, 0.3965], ["Si", 0.8333, 0.6667, 0.3965], ["Si", 0.8333, 0.1667, 0.3965], ["C", 0.1667, 0.6667, 0.382], ["C", 0.3333, 0.0, 0.382], ["C", 0.1667, 0.1667, 0.382], ["C", 0.3333, 0.5, 0.382], ["C", 0.5, 0.8333, 0.382], ["C", 0.5, 0.3333, 0.382], ["C", 0.6667, 0.6667, 0.382], ["C", 0.8333, 0.0, 0.382], ["C", 0.6667, 0.1667, 0.382], ["C", 0.8333, 0.5, 0.382], ["C", 0.0, 0.8333, 0.382], ["C", 0.0, 0.3333, 0.382], ["H", 0.1667, 0.6667, 0.3576], ["H", 0.3333, 0.0, 0.3576], ["H", 0.1667, 0.1667, 0.3576], ["H", 0.3333, 0.5, 0.3576], ["H", 0.5, 0.8333, 0.3576], ["H", 0.5, 0.3333, 0.3576], ["H", 0.6667, 0.6667, 0.3576], ["H", 0.8333, 0.0, 0.3576], ["H", 0.6667, 0.1667, 0.3576], ["H", 0.8333, 0.5, 0.3576], ["H", 0.0, 0.8333, 0.3576], ["H", 0.0, 0.3333, 0.3576], ["Si", 0.0053, 0.5021, 0.0001], ["Si", 0.1676, 0.8364, 0.0003], ["Si", 0.005, 0.0008, 0.999], ["Si", 0.17, 0.3357, 0.0006], ["Si", 0.3366, 0.669, 0.9995], ["Si", 0.3359, 0.1703, 0.0002], ["Si", 0.5013, 0.5023, 0.0005], ["Si", 0.6648, 0.8322, 0.9996], ["Si", 0.5009, 0.0021, 0.0006], ["Si", 0.6688, 0.3348, 0.001], ["Si", 0.8337, 0.6666, 0.9989], ["Si", 0.8338, 0.1673, 0.9997], ["C", 0.1705, 0.6704, 0.0139], ["C", 0.3346, 0.0029, 0.0142], ["C", 0.1685, 0.1684, 0.0143], ["C", 0.3355, 0.5027, 0.0148], ["C", 0.5008, 0.8351, 0.0143], ["C", 0.5021, 0.3361, 0.0144], ["C", 0.6684, 0.6677, 0.0139], ["C", 0.8352, 0.9995, 0.0125], ["C", 0.6681, 0.1678, 0.0153], ["C", 0.837, 0.5021, 0.0136], ["C", 0.9993, 0.8326, 0.0141], ["C", 0.0016, 0.3333, 0.0141], ["Si", 0.1676, 0.6675, 0.0573], ["Si", 0.3335, 0.0006, 0.0575], ["Si", 0.1668, 0.1668, 0.0575], ["Si", 0.3337, 0.5006, 0.0577], ["Si", 0.4998, 0.8334, 0.0575], ["Si", 0.5, 0.3336, 0.0576], ["Si", 0.667, 0.6668, 0.0573], ["Si", 0.8336, 0.9997, 0.0568], ["Si", 0.6669, 0.1667, 0.0578], ["Si", 0.8342, 0.5006, 0.0572], ["Si", 0.9994, 0.8329, 0.0573], ["Si", 0.0, 0.333, 0.0574], ["C", 0.1667, 0.5, 0.0719], ["C", 0.3333, 0.8333, 0.0719], ["C", 0.1667, 1.0, 0.0719], ["C", 0.3333, 0.3333, 0.0719], ["C", 0.5, 0.6667, 0.0719], ["C", 0.5, 0.1667, 0.0719], ["C", 0.6667, 0.5, 0.0719], ["C", 0.8333, 0.8333, 0.0719], ["C", 0.6667, 1.0, 0.0719], ["C", 0.8333, 0.3333, 0.0719], ["C", 0.0, 0.6667, 0.0719], ["C", 0.0, 0.1667, 0.0719], ["Si", 0.1667, 0.5, 0.1152], ["Si", 0.3333, 0.8333, 0.1152], ["Si", 0.1667, 1.0, 0.1152], ["Si", 0.3333, 0.3333, 0.1152], ["Si", 0.5, 0.6667, 0.1152], ["Si", 0.5, 0.1667, 0.1152], ["Si", 0.6667, 0.5, 0.1152], ["Si", 0.8333, 0.8333, 0.1152], ["Si", 0.6667, 1.0, 0.1152], ["Si", 0.8333, 0.3333, 0.1152], ["Si", 0.0, 0.6667, 0.1152], ["Si", 0.0, 0.1667, 0.1152], ["C", 0.1667, 0.6667, 0.1296], ["C", 0.3333, 0.0, 0.1296], ["C", 0.1667, 0.1667, 0.1296], ["C", 0.3333, 0.5, 0.1296], ["C", 0.5, 0.8333, 0.1296], ["C", 0.5, 0.3333, 0.1296], ["C", 0.6667, 0.6667, 0.1296], ["C", 0.8333, 0.0, 0.1296], ["C", 0.6667, 0.1667, 0.1296], ["C", 0.8333, 0.5, 0.1296], ["C", 0.0, 0.8333, 0.1296], ["C", 0.0, 0.3333, 0.1296], ["Si", 0.1667, 0.6667, 0.1728], ["Si", 0.3333, 0.0, 0.1728], ["Si", 0.1667, 0.1667, 0.1728], ["Si", 0.3333, 0.5, 0.1728], ["Si", 0.5, 0.8333, 0.1728], ["Si", 0.5, 0.3333, 0.1728], ["Si", 0.6667, 0.6667, 0.1728], ["Si", 0.8333, 0.0, 0.1728], ["Si", 0.6667, 0.1667, 0.1728], ["Si", 0.8333, 0.5, 0.1728], ["Si", 0.0, 0.8333, 0.1728], ["Si", 0.0, 0.3333, 0.1728], ["C", 1.0, 0.5, 0.187], ["C", 0.1667, 0.8333, 0.187], ["C", 0.0, 0.0, 0.187], ["C", 0.1667, 0.3333, 0.187], ["C", 0.3333, 0.6667, 0.187], ["C", 0.3333, 0.1667, 0.187], ["C", 0.5, 0.5, 0.187], ["C", 0.6667, 0.8333, 0.187], ["C", 0.5, 1.0, 0.187], ["C", 0.6667, 0.3333, 0.187], ["C", 0.8333, 0.6667, 0.187], ["C", 0.8333, 0.1667, 0.187], ["Si", 1.0, 0.5, 0.2304], ["Si", 0.1667, 0.8333, 0.2304], ["Si", 0.0, 0.0, 0.2304], ["Si", 0.1667, 0.3333, 0.2304], ["Si", 0.3333, 0.6667, 0.2304], ["Si", 0.3333, 0.1667, 0.2304], ["Si", 0.5, 0.5, 0.2304], ["Si", 0.6667, 0.8333, 0.2304], ["Si", 0.5, 1.0, 0.2304], ["Si", 0.6667, 0.3333, 0.2304], ["Si", 0.8333, 0.6667, 0.2304], ["Si", 0.8333, 0.1667, 0.2304], ["C", 0.1667, 0.6667, 0.2448], ["C", 0.3333, 0.0, 0.2448], ["C", 0.1667, 0.1667, 0.2448], ["C", 0.3333, 0.5, 0.2448], ["C", 0.5, 0.8333, 0.2448], ["C", 0.5, 0.3333, 0.2448], ["C", 0.6667, 0.6667, 0.2448], ["C", 0.8333, 0.0, 0.2448], ["C", 0.6667, 0.1667, 0.2448], ["C", 0.8333, 0.5, 0.2448], ["C", 0.0, 0.8333, 0.2448], ["C", 0.0, 0.3333, 0.2448], ["H", 0.1667, 0.6667, 0.2693], ["H", 0.3333, 0.0, 0.2693], ["H", 0.1667, 0.1667, 0.2693], ["H", 0.3333, 0.5, 0.2693], ["H", 0.5, 0.8333, 0.2693], ["H", 0.5, 0.3333, 0.2693], ["H", 0.6667, 0.6667, 0.2693], ["H", 0.8333, 0.0, 0.2693], ["H", 0.6667, 0.1667, 0.2693], ["H", 0.8333, 0.5, 0.2693], ["H", 0.0, 0.8333, 0.2693], ["H", 0.0, 0.3333, 0.2693], ["O", 0.3422, 0.3503, 0.7164], ["Ti", 0.6627, 0.1713, 0.9455], ["O", 0.8208, 0.3225, 0.7127], ["O", 0.6664, 0.3266, 0.9636], ["O", 0.2552, 0.8746, 0.8493], ["O", 0.1444, 0.0134, 0.7146], ["Ti", 0.5083, 0.6894, 0.9344], ["O", 0.3395, 0.419, 0.8384], ["O", 0.3422, 0.5001, 0.9169], ["N", 0.861, 0.0331, 0.8768], ["Ta", 0.3103, 0.7963, 0.8862], ["O", 0.8469, 0.6587, 0.6649], ["N", 0.6535, 0.3438, 0.6653], ["Ti", 0.6725, 0.8557, 0.8718], ["O", 0.51, 0.3599, 0.9078], ["O", 0.1859, 0.3495, 0.9629], ["O", 0.6702, 0.7066, 0.908], ["O", 0.1001, 0.9366, 0.8145], ["O", 0.4902, 0.257, 0.7301], ["Ti", 0.4788, 0.3114, 0.6854], ["Ti", 0.3471, 0.508, 0.6925], ["O", 0.8238, 0.189, 0.7643], ["Ti", 0.145, 0.9643, 0.9353], ["Ti", 0.8475, 0.0021, 0.6891], ["Ta", 0.0977, 0.741, 0.8199], ["N", 0.9913, 0.4914, 0.6678], ["O", 0.9159, 0.6549, 0.7936], ["Ti", 0.2678, 0.1446, 0.7407], ["O", 0.9413, 0.7468, 0.8493], ["O", 0.9629, 0.1563, 0.7151], ["O", 0.5323, 0.8283, 0.7684], ["O", 0.6695, 0.4726, 0.8493], ["N", 0.9756, 0.968, 0.6645], ["Ti", 0.8212, 0.6668, 0.9198], ["N", 0.9889, 0.6595, 0.7197], ["O", 0.489, 0.8119, 0.9038], ["O", 0.2434, 0.7741, 0.7893], ["O", 0.3438, 0.6621, 0.9614], ["Ta", 0.0057, 0.842, 0.6933], ["O", 0.92, 0.0927, 0.8153], ["O", 0.1593, 0.6245, 0.9034], ["N", 0.4684, 0.4706, 0.6662], ["O", 0.3377, 0.1827, 0.9623], ["Ti", 0.2729, 0.071, 0.8416], ["Ta", 0.6649, 0.7957, 0.7466], ["O", 0.4529, 0.4352, 0.7771], ["Ti", 0.1504, 0.4798, 0.9373], ["O", 0.638, 0.9845, 0.8485], ["Ti", 0.816, 0.1389, 0.8461], ["Ti", 0.9495, 0.1231, 0.7725], ["O", 0.8372, 0.8321, 0.7135], ["O", 0.8236, 0.6581, 0.9611], ["O", 0.1814, 0.4313, 0.7963], ["O", 0.2901, 0.0075, 0.7591], ["Ti", 0.2988, 0.3328, 0.8001], ["O", 0.4954, 0.5024, 0.9624], ["Ti", 0.8147, 0.4763, 0.688], ["Ta", 0.3614, 0.3391, 0.9329], ["N", 0.0612, 0.5737, 0.8431], ["Ti", 0.7685, 0.6344, 0.8291], ["N", 0.0522, 0.3224, 0.8573], ["Ta", 0.397, 0.9077, 0.7617], ["Ta", 0.4935, 0.8641, 0.6928], ["O", 0.6981, 0.6444, 0.7638], ["Ti", 0.0502, 0.192, 0.8873], ["Ti", 0.1427, 0.6563, 0.6954], ["O", 0.3425, 0.1632, 0.6637], ["O", 0.8438, 0.517, 0.9003], ["O", 0.3358, 0.1882, 0.8092], ["O", 0.8528, 0.1601, 0.6638], ["O", 0.6464, 0.1941, 0.9059], ["O", 0.1524, 0.4828, 0.7127], ["O", 0.6393, 0.8113, 0.9623], ["N", 0.3471, 0.6789, 0.6691], ["N", 0.1476, 0.8063, 0.6685], ["Ti", 0.9984, 0.3278, 0.6944], ["O", 0.5084, 0.0134, 0.9631], ["O", 0.7926, 0.2999, 0.8583], ["O", 0.5261, 0.0344, 0.7242], ["O", 0.7416, 0.3998, 0.766], ["O", 0.8499, 0.9379, 0.7661], ["O", 0.8191, 0.1662, 0.9624], ["O", 0.2815, 0.9305, 0.908], ["O", 0.1909, 0.1818, 0.9152], ["Ti", 0.8399, 0.5873, 0.7533], ["N", 0.1261, 0.0928, 0.8602], ["O", 0.0291, 0.5048, 0.9632], ["O", 0.3255, 0.7883, 0.7221], ["O", 0.1588, 0.3482, 0.6654], ["O", 0.4574, 0.1692, 0.8606], ["N", 0.5043, 0.6345, 0.7215], ["O", 0.3467, 0.6835, 0.8531], ["O", 0.5473, 0.0879, 0.7799], ["O", 0.0288, 0.0007, 0.9621], ["O", 0.1549, 0.1917, 0.7673], ["Ta", 0.6705, 0.2106, 0.748], ["O", 0.9855, 0.8311, 0.9129], ["Ti", 0.9626, 0.9481, 0.8401], ["Ti", 0.526, 0.4765, 0.739], ["Ti", 0.6089, 0.3083, 0.8782], ["N", 0.7314, 0.7848, 0.8402], ["O", 0.6979, 0.5078, 0.7173], ["O", 0.168, 0.8513, 0.963], ["O", 0.4942, 0.99, 0.6636], ["Ta", 0.9634, 0.4461, 0.8809], ["Ta", 0.2111, 0.4951, 0.8365], ["N", 0.012, 0.3429, 0.9122], ["O", 0.6571, 0.8593, 0.6641], ["O", 0.6776, 0.9368, 0.7161]]}, "definitions": "The barrier for holes is the channel's valence edge less the insulator's, and that for electrons is the insulator's conduction edge less the channel's. By our own rule, the glass's valence edge passes over one filled level for every 20 anions, which in oxides usually puts it 0.2 to 0.7 eV under the highest, and with nitrogen can put it further. Its conduction edge passes over up to as many empty levels that are spread over fewer than ten atoms.", "run_times": ["r²SCAN and HSE06 on the channel's crystal (8 atoms): 8 s on 16 vCPUs (Intel Xeon).", "melt, quench and vibrations of the glass with PET-MAD, 6 runs (109 atoms): 1,966 to 2,389 s each on 4 vCPUs (AMD EPYC).", "r²SCAN relaxation of the glass in the DFT code, 6 runs (109 atoms): 270 to 823 s each on 16 vCPUs (AMD EPYC).", "levels of the glass in the DFT code, once with HSE06 and twice with dielectric-dependent PBE0, 6 runs (109 atoms): 324 to 640 s each on 16 vCPUs (AMD EPYC, Intel Xeon).", "melt and quench of the insulator on the channel with PET-MAD, 10 runs (277 atoms): 812 to 1,460 s each on 16 vCPUs (AMD EPYC, Intel Xeon).", "r²SCAN relaxation of the stack in the DFT code, 10 runs (373 atoms): 227 to 1,441 s each on 16 vCPUs (AMD EPYC, Intel Xeon)."]}